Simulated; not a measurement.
{"formula": "Rb2Er2PaTe6", "space_group": "C2/m", "property": "refractive index and optical absorption", "method": {"name": "r²SCAN+rVV10 by independent particles, moved to HSE06's gap, without excitons, local fields, phonons or spin–orbit coupling", "program": "our DFT code", "known_error": "We have no test on magnets or with 4f electrons held in the core, and in our tests on 54 other crystals with direct gaps over 1.2 eV, it missed the refractive index measured below the gap by 3% on average."}, "notes": ["Spin–orbit coupling, which is left out, splits a partly filled f shell, and may change the gap and this spectrum markedly.", "The onsets share the error of HSE06's gap. We have no test on such magnets, and in our tests on four magnetic dioxides of actinides HSE06 missed the measured gap by 0.3 eV on average.", "Coordinates of k are in the reciprocal axes of the conventional cell.", "The remaining notes are on the crystal's structure and ground state.", "Few compounds of Pa have been made, so a missing competing phase is likelier than usual.", "Er is calculated as trivalent, with its 4f electrons held in the core, so their moment and levels are left out. Its PAW file is pslibrary's, regenerated with an added f projector that was set by agreement with VASP.", "A partly filled 5f shell has several states in r²SCAN, and a calculation can end in one that is up to 0.1 eV per atom above the lowest, with another gap and another ranking of the magnetic orders.", "Spin–orbit coupling, which is left out, splits the 5f bands of protactinium, and may change the band gap markedly.", "With moments on an open 5f shell, the gap in r²SCAN+rVV10 was typically one to two thirds of HSE06's in our tests, both without spin–orbit coupling, which may narrow them.", "r²SCAN+rVV10 can choose the wrong magnetic order, or give one to a crystal that really has none."], "caution": "Some of these results are doubtful; see the notes after them.", "values": {"refractive_index_at_long_wavelengths": 2.32, "electronic_permittivity": 5.38, "refractive_index_at_589_nm": 2.49, "refractive_index_at_589_nm_by_polarisation": {"perpendicular to the ab plane": 2.3, "along a": 2.59, "along b": 2.59}, "birefringence_at_long_wavelengths": 0.188, "birefringence_at_589_nm": 0.29, "abbe_number": null, "onset_of_direct_absorption_at_1_per_μm_eV": 2.25, "onset_above_band_gap_eV": 0.29, "onset_of_direct_absorption_at_10_per_μm_eV": 3.75, "direct_absorption_at_589_nm_per_μm": 0, "efficiency_of_an_ideal_solar_cell_0.5_μm_thick_by_direct_absorption_percent": 9.4}, "structure": {"cell": {"a": 7.613, "b": 13.207, "c": 8.979, "beta": 106.38}, "sites": [["Rb", "4g", 0, 0.1654, 0], ["Er", "4h", 0, 0.3325, 0.5], ["Pa", "2c", 0, 0, 0.5], ["Te", "4i", 0.2725, 0, 0.3002], ["Te", "8j", 0.2361, 0.167, 0.7009]], "relaxed_in": "r²SCAN+rVV10", "starting_structure": "a calculated one from the Alexandria database"}, "ground_state": {"method": "r²SCAN+rVV10", "program": "our DFT code", "energy_above_hull_meV_per_atom": 5, "magnetic_order_without_4f_moments": "ferromagnetic", "kind_of_order_is_decided_in_this_method": false}, "notes_on_the_results": {"notes": ["Every transition is moved up by 1.38 eV, which makes the least direct gap 2.22 eV, as in HSE06. The band gap in HSE06 is 1.96 eV, and without a phonon or the flip of a spin nothing is absorbed between the two.", "The transition across r²SCAN+rVV10's least direct gap, at a point near k = (0.54, 0.41, −0.44), is weak: its Kane energy 2|p|²/m is 0.02 eV, as a mean over polarisations. The first transition at that point whose mean Kane energy is 1 eV or more lies 1.57 eV higher.", "Some polarisation reaches 1 per μm at 2.24 eV, but from 2.57 to 2.91 eV none does, and only at 3.58 eV do they all. The first polarisation lies along b and the last perpendicular to the ab plane, 90° apart. In between, the strongest absorption falls back to 0.10 per μm, at 3.45 eV.", "Up to 9 eV, the mean ε₂, smoothed by 0.1 eV, has peaks of 0.35 at 2.4 eV, 10 at 4.2 eV, 8.1 at 6.8 eV and 7.5 at 7.8 eV.", "The mean index rises by 0.0719 from 656 to 486 nm, for an Abbe number of 20.8, which doesn't count, since the crystal absorbs at or near those wavelengths.", "Sunlight (AM1.5G) offers 15.4 mA/cm² above the band gap of 1.96 eV, of which a film 500 nm thick on a mirror, with no reflection at its front, absorbs 6.2 by direct transitions. With only the radiative loss of a perfect absorber with that gap, a film's efficiency would be 9.4%. That is as uncertain as the absorption near the edge.", "The shift exceeds the gap that it corrects, so the strength of the absorption near the edge is uncertain. Where that absorption is strong, the index is uncertain too, even at long wavelengths. In a magnet one shift for all transitions is crude, and those within an ion's own shell, which colour many such crystals, are missing. With Pa, spin–orbit coupling could lower the edge by anything from almost nothing to about 1.2 eV, and no value from this spectrum is corrected for that. If p, d or f levels of Pa and Te form a band edge, spin–orbit coupling mixes them, which can brighten a weak or forbidden transition, though not one that parity forbids, and can shrink the spread between polarisations. The 4f electrons of Er are held in the core, so every transition from or to them is missing, and the real crystal can absorb light below these onsets. r²SCAN+rVV10 misplaces the f levels of Pa, so the transitions from or to them are unreliable.", "A weaker band lies below the main absorption, and the onset at 1 per μm may be either's.", "The remaining notes are on the crystal's structure and ground state.", "The ground state's moments on protactinium are the spins alone, without the orbital moments that spin–orbit coupling brings. The real moments on protactinium, and their order, may be quite different, or they may vanish.", "The magnetic order is undecided, since the lowest states are too close to rank with confidence. The spins lie 7.6 Å or more apart and hardly couple, so they would be paramagnetic at all but the lowest temperatures."]}, "run_times": {"this_property": ["Our DFT code, HSE06 single point with band energies, 2 runs (11 atoms, 18 k-points, bands at 6 k-points, spin-polarised): 4.8 to 6.5 min each on 16 vCPUs.", "Our DFT code, PBEsol+U single point, 2 runs (11 atoms, 8 k-points, spin-polarised): 23 to 61 s each on 4 vCPUs (Intel Xeon).", "Our DFT code, PBEsol+U search for the lowest filling of the orbitals (11 atoms, 8 k-points, spin-polarised, light settings): 2.4 min on 4 vCPUs (Intel Xeon).", "Our DFT code, r²SCAN+rVV10 single point with independent-particle optics, 2 runs (11 atoms, 100 k-points, spin-polarised): 33 s (1 k-point for the optics, 42 empty bands) and 8.8 min (95 empty bands, k·p interpolation between the k-points) on 16 vCPUs (AMD EPYC).", "Together these used 5.8 vCPU-hours."]}}